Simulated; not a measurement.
{"formula": "AgZnGaAl2", "space_group": "P2_1/m", "property": "Bader charges", "method": {"name": "r²SCAN, with Bader's analysis of the density", "program": "our DFT code", "known_error": "In our tests on over 100 crystals, our DFT code's and VASP's mean charges of an element differed by 0.01 e in the median, and by about 0.3 e at most, in perchlorates, where our DFT code's match a calculation with all the electrons."}, "notes": ["Sites are numbered by element in the order of the structure's list, and are given only where an element's atoms differ by 0.05 e or more.", "A Bader charge is not an oxidation state: in a salt it's usually smaller, and in an alloy it also counts how the atoms share the space.", "Our own script averages the atoms' charges, and gives any maximum of the density on a bond between two like atoms of a non-metal or metalloid to those atoms.", "Electrons between the atoms, as in an electride, count as an atom's unless the density has a maximum there."], "structure": {"cell": {"a": 6.577, "b": 2.918, "c": 9.026, "beta": 102.95}, "sites": [["Ag", "2e", 0.1647, 0.25, 0.4494], ["Zn", "2e", 0.7616, 0.25, 0.287], ["Ga", "2e", 0.6692, 0.25, 0.9912], ["Al", "2e", 0.0782, 0.25, 0.1443], ["Al", "2e", 0.5605, 0.25, 0.6616]], "relaxed_in": "r²SCAN", "starting_structure": "a calculated one from the Alexandria database"}, "values": {"mean_charges_e": {"Ag": -0.87, "Zn": -0.12, "Ga": -0.5, "Al": 0.75}, "charges_of_unlike_sites_e": {"Al1": 0.71, "Al2": 0.79}, "mean_basin_volumes_Å3": {"Ag": 20.9, "Zn": 16.5, "Ga": 19.7, "Al": 13.6}}, "ground_state": {"method": "r²SCAN", "program": "our DFT code", "energy_above_hull_meV_per_atom": 93, "magnetic_order": "none"}, "run_times": {"this_property": ["Our DFT code, r²SCAN single point with Bader charges (10 atoms, 528 k-points): 13 s on 16 vCPUs (Intel Xeon)."]}}